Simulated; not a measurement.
{"formula": "Li2ReCl6", "space_group": "R-3", "property": "electric field gradients and quadrupole couplings", "method": {"name": "r²SCAN+rVV10", "program": "dft", "known_error": "In our tests on 74 crystals, none a known magnet or with a U, 83 quadrupole couplings lay typically 10% from the measured ones, but small ones can be far off, and in four salts with nearly degenerate d orbitals Fe's Mössbauer splittings were mostly 1.6 to 3 times too large."}, "notes": ["The gradients are for atoms at rest. Vzz is the tensor's principal value of largest size. A coupling is the size of eQVzz/h, for the isotope's tabulated quadrupole moment Q (Stone, IAEA, INDC(NDS)-0833, 2021). The gradients are calculated with harder PAW data than usual, which can change the gradients at elements other than Re by about a tenth.", "Spin–orbit coupling is left out, which can move the gradients at and beside Re. In our tests it moved some heavy elements' by next to nothing, and Bi's in Bi₂Se₃ by over half.", "The gradients are those of the magnetic state, whose order, uneven filling of the orbitals or slight distortion can give a site a gradient or an asymmetry that the structure's symmetry forbids. Where it makes a site's atoms differ, the largest is given. An NQR line leaves out the hyperfine field of that order, which would split it.", "The remaining notes are on the crystal's structure and ground state.", "Without a U, the gap in r²SCAN+rVV10 of a compound with moments on an open d shell can be several times too narrow.", "With spin–orbit coupling a gap in r²SCAN+rVV10 is usually too narrow, so it needn't be nearer the real one than the gap without.", "The magnetic orders were compared without spin–orbit coupling, which is strong on Re, and can change which is lowest.", "r²SCAN+rVV10 can choose the wrong magnetic order, or give one to a crystal that really has none."], "structure": {"cell": {"a": 6.192, "c": 17.248}, "sites": [["Li", "6c", 0, 0, 0.3322], ["Re", "3a", 0, 0, 0], ["Cl", "18f", 0.003, 0.3147, 0.0787]], "relaxed_in": "r²SCAN+rVV10", "starting_structure": "a calculated one, made by putting other elements into a structure from the Materials Project or the Crystallography Open Database and relaxing it with the learned potential PET-OMat"}, "values": {"sites": {"Li": {"Vzz_1e21_V_per_m2": 0.0}, "Re": {"Vzz_1e21_V_per_m2": 0.47, "asymmetry": 0.49, "Vzz_axis": "at 49° to its shortest bond (to Cl)", "isotope": "187Re", "quadrupole_coupling_size_MHz": 21.9, "highest_NQR_line_MHz": 6.29}, "Cl": {"Vzz_1e21_V_per_m2": 13.8, "asymmetry": 0.05, "isotope": "35Cl", "quadrupole_coupling_size_MHz": 27.2, "highest_NQR_line_MHz": 13.6}}}, "ground_state": {"method": "r²SCAN+rVV10", "program": "dft", "energy_above_hull_meV_per_atom": 0, "magnetic_order": "antiferromagnetic"}, "notes_on_the_results": {"notes": ["By Löwdin's projections, Re's d orbitals hold 5.28 electrons, and dxy + dx²−y² − (dxz + dyz)/2 − dz² is +0.01, with z along the axis of Vzz. These counts move charge from anions to cations, so they compare only between sites with like neighbours, and to about 0.03 electron. A positive imbalance makes Vzz more positive, but uneven p orbitals, which aren't counted, often outweigh it.", "At Li, Vzz is under 0.005 in size, and is counted as zero."]}, "run_times": {"this_property": ["r²SCAN+rVV10 single point with electric field gradients (18 atoms, 108 k-points, spin-polarised, 800 eV cutoff): 67 s on 16 vCPUs (AMD EPYC).", "r²SCAN+rVV10 single point (18 atoms, 108 k-points, spin-polarised): 63 s on 16 vCPUs (Intel Xeon).", "Together these used 35 vCPU-minutes."]}}